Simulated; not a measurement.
{"formula": "C12H10Li2O6", "space_group": "C2/c", "property": "spin–orbit splittings at the band edges", "method": {"name": "r²SCAN with spin–orbit coupling", "program": "dft", "known_error": "In our tests on 11 semiconductors with no atom heavier than tellurium, r²SCAN's split-off energies were typically 5% under the measured ones (in Carrier and Wei, arXiv:cond-mat/0403409), while its gaps are usually too narrow, and its spin splittings have had only one test against measurement (Sakano et al., arXiv:1205.3005)."}, "notes": ["The bands, and so the gap, were made self-consistent with spin–orbit coupling, with no atom moved.", "The crystal has an inversion, which with time reversal keeps every level twofold, so no band's spins are split.", "The remaining notes are on the crystal's structure and ground state.", "The gap in r²SCAN+rVV10 is typically 20 to 30% too narrow, by our tests."], "values": {"r²SCAN_gap_without_the_coupling_eV": 2.53, "r²SCAN_gap_with_the_coupling_eV": 2.53, "valence_top_at": "Γ", "conduction_bottom_at": "Γ", "valence_spin_splitting_meV": 0, "valence_spin_splitting_coefficient_α_eV_Å": 0, "conduction_spin_splitting_meV": 0, "conduction_spin_splitting_coefficient_α_eV_Å": 0}, "structure": {"cell": {"a": 23.39, "b": 6.6, "c": 7.466, "beta": 91.17}, "sites": [["Li", "8f", 0.0316, 0.1888, 0.4018], ["H", "8f", 0.0587, 0.4623, 0.6408], ["H", "8f", 0.0619, 0.2401, 0.7136], ["H", "8f", 0.1423, 0.3242, 0.3298], ["H", "8f", 0.1584, 0.1277, 0.7851], ["H", "8f", 0.2469, 0.3748, 0.3544], ["C", "8f", 0.0813, 0.1859, 0.0398], ["C", "8f", 0.1442, 0.2225, 0.054], ["C", "8f", 0.1692, 0.2952, 0.2161], ["C", "8f", 0.1779, 0.1827, 0.9087], ["C", "8f", 0.2272, 0.3233, 0.2298], ["C", "8f", 0.2374, 0.2143, 0.918], ["O", "8f", 0.0495, 0.2633, 0.1577], ["O", "8f", 0.0638, 0.3217, 0.6049], ["O", "8f", 0.0615, 0.0826, 0.911]], "relaxed_in": "r²SCAN+rVV10", "starting_structure": "a measured one from the Crystallography Open Database"}, "ground_state": {"method": "r²SCAN+rVV10", "program": "dft", "energy_above_hull_meV_per_atom": 117, "magnetic_order": "none"}, "notes_on_the_results": {"notes": ["Without the coupling, neither edge is a threefold level that lies clear of the other bands, so no split-off energy is given."]}, "run_times": {"this_property": ["r²SCAN single point, 2 runs (60 atoms): 11 s (25 k-points) and 16 s (72 k-points) on 16 vCPUs (AMD EPYC).", "r²SCAN single point with band energies, 2 runs (60 atoms, 25 k-points): 11 s (bands at 11 k-points) and 13 s (bands at 48 k-points) on 16 vCPUs (AMD EPYC).", "r²SCAN+SOC single point with band energies (60 atoms, 25 k-points, with a search for the band edges over many further k-points): 26 s on 16 vCPUs (AMD EPYC).", "Together these used 21 vCPU-minutes."]}}